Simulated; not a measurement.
{"formula": "MgHgSe2", "space_group": "Pmn2_1", "property": "spin–orbit splittings at the band edges", "method": {"name": "r²SCAN with spin–orbit coupling", "program": "dft", "known_error": "In our tests on 11 semiconductors with no atom heavier than tellurium, r²SCAN's split-off energies were typically 5% under the measured ones (in Carrier and Wei, arXiv:cond-mat/0403409), while its gaps are usually too narrow, and its spin splittings have had only one test against measurement (Sakano et al., arXiv:1205.3005)."}, "notes": ["The bands, and so the gap, were made self-consistent with spin–orbit coupling, with no atom moved.", "The remaining notes are on the crystal's structure and ground state.", "Without spin–orbit coupling, a narrow gap in r²SCAN+rVV10 of a compound of Sb, Te, Hg or Tl can be too wide as well as too narrow."], "structure": {"cell": {"a": 4.28, "b": 8.49, "c": 6.04}, "sites": [["Mg", "2a", 0, 0.1226, 0], ["Hg", "2a", 0, 0.6329, 0.0058], ["Se", "2a", 0, 0.3696, 0.2439], ["Se", "2a", 0, 0.8865, 0.266]], "relaxed_in": "r²SCAN+rVV10", "starting_structure": "a calculated one from the Alexandria database"}, "values": {"r²SCAN_gap_without_the_coupling_eV": 0.9, "r²SCAN_gap_with_the_coupling_eV": 0.88, "valence_top_at": "Γ", "conduction_bottom_at": "Γ", "valence_spin_splitting_meV": 0, "valence_spin_splitting_coefficient_α_eV_Å": 0.05, "conduction_spin_splitting_meV": 0, "conduction_spin_splitting_coefficient_α_eV_Å": 0.06}, "ground_state": {"method": "r²SCAN+rVV10", "program": "dft", "energy_above_hull_meV_per_atom": 35, "magnetic_order": "none"}, "notes_on_the_results": {"notes": ["Without the coupling, neither edge is a threefold level that lies clear of the other bands, so no split-off energy is given.", "Spins at the valence edge: the band's two branches lie within 1 meV of each other. Near Γ they part by 2αk, with a linear coefficient α of 0.05 eV Å along [0 1 0] and next to nothing across it. The spins keep mostly to one axis, along [1 0 0]. Their component along it makes up 99% of their squared length, with each direction of k weighted by its splitting squared. By the same measure, Rashba's pattern makes up 41%.", "Spins at the conduction edge: the band's two branches lie within 1 meV of each other. Near Γ they part by 2αk, with a linear coefficient α of 0.06 eV Å along [1 0 0] and next to nothing across it. The spins mix Rashba's pattern with Dresselhaus's. Their component along any one axis makes up at most 87% of their squared length, with each direction of k weighted by its splitting squared. By the same measure, Rashba's pattern makes up 17%."]}, "run_times": {"this_property": ["r²SCAN single point, 2 runs (8 atoms): 9 s (54 k-points) and 10 s (180 k-points) on 4 vCPUs.", "r²SCAN single point with band energies, 2 runs (8 atoms, 108 k-points): 26 s (bands at 130 k-points) and 27 s (bands at 15 k-points) on 4 vCPUs (Intel Xeon).", "r²SCAN+SOC single point with band energies (8 atoms, 80 k-points, with a search for the band edges over many further k-points): 34 s on 16 vCPUs (AMD EPYC).", "Together these used 14 vCPU-minutes."]}}